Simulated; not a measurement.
{"formula": "CaCm2Te4", "space_group": "P2/m", "property": "orbital make-up of the electronic states", "method": {"name": "r²SCAN+rVV10, with Löwdin's projections of the states", "program": "our DFT code", "known_error": "In our tests on 61 crystals, our DFT code and VASP agreed within 0.05 eV on a centre and 1 point on a share nine times in ten, but another choice of orbitals often changes a share by 10 to 60% of itself, and typically moves a centre by 0.1 eV, or by 0.3 for an early metal's d and 0.7 for a metal's p."}, "notes": ["Our DFT code projects the states on free atoms' orbitals, made orthogonal by Löwdin's method, and our own script averages over energy, so counts and shares are approximate.", "A shell's centre is the mean energy of the middle 80% of its filled states, over all its element's atoms, and its marks are the means around their 10% and 90% points. Its count includes its share of the bonds, so a formally empty shell has one too.", "Energies are from the valence-band top, and states are counted down to −12 eV, or −17 for Cm 6d, Te 5s and Te 5p. A shell may have gaps between its marks, so its centre is a mean and needn't be a level. Weight in a distant band can pull a mark far out, and the centre too.", "In reality the 5f states of Cm are much changed by spin–orbit coupling and by correlation, which are left out, so their figures are only a rough guide.", "The shares of the highest filled and the lowest empty state are means over any states that are degenerate with them. Those within 0.3 eV can differ, since a flatter band nearby can outweigh that state.", "The rest of the states lies in shells that aren't named, such as most elements' outer s, or in no orbital, as between the atoms. Most metals' empty p shells aren't projected on, so their neighbours' counts and shares take in part of that weight.", "The empty d shell of Ca is projected on for the shares, and not for the counts.", "The d shells of Ca and Cm are wide enough to take in part of the neighbours' states, so their weight in the filled states can be too high.", "These states are calculated without spin–orbit coupling, which would split Te 5p.", "The remaining notes are on the crystal's structure and ground state.", "Nearly all the compounds of Cm from which the hull is built are copies of like elements' compounds, so a missing competing phase is likelier than usual.", "Without spin–orbit coupling, a narrow gap in r²SCAN+rVV10 of a compound of Sb, Te, Hg or Tl can be too wide as well as too narrow.", "With spin–orbit coupling a gap in r²SCAN+rVV10 is usually too narrow, so it needn't be nearer the real one than the gap without.", "r²SCAN+rVV10 can choose the wrong magnetic order, or give one to a crystal that really has none."], "structure": {"cell": {"a": 7.623, "b": 4.453, "c": 7.674, "beta": 108.37}, "sites": [["Ca", "1a", 0, 0, 0], ["Cm", "1f", 0, 0.5, 0.5], ["Cm", "1g", 0.5, 0, 0.5], ["Te", "2m", 0.2475, 0, 0.7439], ["Te", "2n", 0.2581, 0.5, 0.2486]], "relaxed_in": "r²SCAN+rVV10", "starting_structure": "a calculated one, made by putting other elements into a structure from the Materials Project or the Crystallography Open Database, with its cell estimated from like compounds, by learned potentials and a fit to DFT's volumes"}, "values": {"filled_shells": {"Cm 6d": {"electrons_per_atom": 2.0, "centre_eV": null, "lower_mark_eV": null, "upper_mark_eV": -1.1}, "Cm 5f": {"electrons_per_atom": 7.1, "centre_eV": -3.26, "lower_mark_eV": -3.5, "upper_mark_eV": -2.8}, "Te 5s": {"electrons_per_atom": 1.7, "centre_eV": -10.33, "lower_mark_eV": -10.8, "upper_mark_eV": -9.2}, "Te 5p": {"electrons_per_atom": 4.7, "centre_eV": -1.89, "lower_mark_eV": -3.3, "upper_mark_eV": -0.7}}, "shares_within_0.3_eV_of_the_valence_band_top_percent": {"Te 5p": 83, "Cm 5f": 10, "Cm 6d": 3, "Ca 3d": 2, "the rest": 2}, "shares_within_0.3_eV_of_the_conduction_band_bottom_percent": {"Cm 6d": 61, "Ca 3d": 21, "Cm 5f": 8, "Te 5p": 5, "the rest": 5}, "shares_of_the_highest_filled_state_percent": {"Te 5p": 84, "Cm 5f": 14, "the rest": 1}, "shares_of_the_lowest_empty_state_percent": {"Cm 6d": 66, "Ca 3d": 25, "Te 5p": 4, "the rest": 5}}, "ground_state": {"method": "r²SCAN+rVV10", "program": "our DFT code", "energy_above_hull_meV_per_atom": 39, "magnetic_order": "antiferromagnetic"}, "notes_on_the_results": {"notes": ["Part of Cm 6d lies far down, among the s bands, which pull its lower mark down to −10.3 eV, and can pull its centre too, which comes out at −2.95 eV, so neither is given as a value."]}, "run_times": {"this_property": ["Our DFT code, r²SCAN+rVV10 single point with density of states, 2 runs (14 atoms, 4×4×4 k-mesh, 8×8×8 k-mesh for the density of states, spin-polarised): 4.7 to 6.8 min each on 16 vCPUs (Intel Xeon).", "Of these, the runs added for the analysis of the shells (methods run: r²SCAN+rVV10) used 74 vCPU-minutes.", "Of these, the runs added for the analysis of the band edges (methods run: r²SCAN+rVV10) used 1.8 vCPU-hours.", "A calculation may also rest on runs that weren't added for it."]}}